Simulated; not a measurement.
{"formula": "Na2Hf2SnTe6", "space_group": "C2/m", "property": "Mössbauer parameters", "of": {"nucleus": "119Sn"}, "method": {"name": "r²SCAN+rVV10", "program": "dft", "known_error": "In our tests its isomer shifts missed 27 measured ones by 0.12 mm/s on average, and its splittings were typically a quarter off, and too large for tin(II)."}, "notes": ["The parameters are for atoms at rest. Velocities are for the γ ray of 23.87 keV. The splitting has the sign of eQVzz, for the excited level's tabulated quadrupole moment Q of −132 mb (Stone, IAEA, INDC(NDS)-0833, 2021).", "The isomer shift is against CaSnO₃ or SnO₂, from the density at the nucleus by a straight line that is fitted to the measured shifts of 27 sites. How well it ranks similar crystals hasn't been tested.", "Spin–orbit coupling is left out, which can move the gradients at and beside Hf, Sn and Te. In our tests it moved some heavy elements' by next to nothing, and Bi's in Bi₂Se₃ by over half.", "The remaining notes are on the crystal's structure and ground state.", "Without spin–orbit coupling, a narrow gap in r²SCAN+rVV10 of a compound of Sb, Te, Hg or Tl can be too wide as well as too narrow."], "structure": {"cell": {"a": 7.335, "b": 12.841, "c": 7.691, "beta": 107.66}, "sites": [["Na", "4g", 0, 0.1552, 0], ["Hf", "4h", 0, 0.3321, 0.5], ["Sn", "2c", 0, 0, 0.5], ["Te", "4i", 0.2891, 0, 0.2723], ["Te", "8j", 0.2495, 0.1771, 0.727]], "relaxed_in": "r²SCAN+rVV10", "starting_structure": "a calculated one from the Alexandria database"}, "values": {"sites": {"Sn": {"isomer_shift_mm_per_s": 3.6, "quadrupole_splitting_mm_per_s": 0.34, "Vzz_1e21_V_per_m2": -4.03, "asymmetry": 0.33, "Vzz_axis": "along c"}}}, "ground_state": {"method": "r²SCAN+rVV10", "program": "dft", "energy_above_hull_meV_per_atom": 13, "magnetic_order": "none"}, "notes_on_the_results": {"notes": ["By Löwdin's projections, Sn's valence shell holds 1.89 s and 1.91 p electrons, of which the p orbital along the axis of Vzz holds 0.68 electrons, and the two across it 0.62 each on average. These counts move charge from anions to cations, so they compare only between sites with like neighbours, and to about 0.03 electron. In our tests an imbalance of under 0.2 electron followed the gradient poorly. In a few test crystals an s electron was worth about +3.6 mm/s of shift, and a p electron −0.4."]}, "run_times": {"this_property": ["r²SCAN+rVV10 single point with electric field gradients (11 atoms, 5×5×5 k-mesh): 12 s on 16 vCPUs (Intel Xeon).", "r²SCAN+rVV10 single point (11 atoms, 5×5×5 k-mesh): 14 s on 16 vCPUs (AMD EPYC).", "Together these used 6.9 vCPU-minutes."]}}